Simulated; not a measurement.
{"formula": "KZn(CO3)F", "space_group": "P-6c2", "property": "phonon spectrum", "method": {"name": "harmonic phonons by finite displacements in r²SCAN", "program": "The DFT code for the forces and phonopy 4.13 for the interpolation, with our own scripts for the force constants and sums", "known_error": "In our tests of r²SCAN on insulators without moments, the highest optical frequency at Γ, without any longitudinal shift, was typically 1.3% from the measured one (91 crystals) and the entropy at 298 K 1.2% (62), with nine in ten within about 6 and 4%, but one soft polar mode was 30% too low."}, "notes": ["The force constants are from frozen waves at 4 distinct wavevectors, on a superlattice that is at least 10 Å across.", "The LO–TO splitting is from Born charges and ε∞ found by perturbation theory with r²SCAN.", "The optical frequencies at Γ are without the shift of the longitudinal modes.", "The sums over the modes are given whether or not the crystal survives to each temperature, and leave out anharmonicity and thermal expansion.", "An instability between the calculated wavevectors could be missed, as could a weak one to a uniform strain.", "The Debye temperature is that of a Debye spectrum with the same mean frequency, and can lie far from the usual one, which rests on the sound waves.", "The dispersion's lines are in the reciprocal axes of the conventional cell, and run from Γ up to the wave that doubles the primitive cell. A point with * is interpolated, which is least sure for the lowest branches, and can make a real mode imaginary. At ζ = 0 the longitudinal modes have their shift for that direction.", "The remaining notes are on the crystal's structure and ground state.", "The gap in r²SCAN is typically 20 to 30% too narrow, by our tests."], "structure": {"cell": {"a": 5.003, "c": 8.368}, "sites": [["K", "2a", 0, 0, 0], ["Zn", "2d", "1/3", "2/3", 0.25], ["C", "2f", "2/3", "1/3", 0.25], ["O", "6k", 0.3971, 0.0918, 0.25], ["F", "2c", "1/3", "2/3", 0]], "relaxed_in": "r²SCAN", "starting_structure": "a measured one from the Crystallography Open Database"}, "values": {"has_imaginary_modes": false, "highest_frequency_cm-1": 1553, "optical_frequencies_at_gamma_cm-1": [91, 91, 99, 99, 111, 111, 137, 137, 143, 164, 173, 173, 182, 192, 213, 213, 242, 242, 258, 277, 284, 284, 284, 284, 333, 348, 419, 748, 748, 748, 748, 829, 839, 1104, 1104, 1446, 1446, 1451, 1451], "highest_longitudinal_frequency_at_gamma_cm-1": 1553, "frequencies_at_zone_boundary_cm-1": {"A": [46, 46, 46, 46, 101, 101, 121, 121, 121, 121, 146, 146, 146, 146, 176, 176, 231, 231, 231, 231, 261, 261, 284, 284, 284, 284, 305, 305, 416, 416, 748, 748, 748, 748, 838, 838, 1104, 1104, 1449, 1449, 1449, 1449], "M": [62, 68, 82, 87, 89, 114, 121, 121, 122, 133, 139, 143, 176, 178, 185, 187, 205, 207, 222, 230, 231, 248, 270, 281, 296, 298, 353, 353, 360, 374, 739, 739, 743, 744, 830, 838, 1104, 1105, 1467, 1472, 1489, 1541], "L": [80, 80, 83, 83, 99, 99, 116, 116, 138, 138, 150, 150, 165, 165, 178, 178, 214, 214, 224, 224, 243, 243, 267, 267, 296, 296, 354, 354, 368, 368, 739, 739, 743, 743, 834, 834, 1105, 1105, 1469, 1469, 1514, 1514]}, "dispersion_cm-1": {"(ζ, 0, 0)": {"ζ = 0": [0, 0, 0, 91, 91, 99, 99, 111, 111, 137, 143, 149, 164, 173, 182, 189, 192, 213, 213, 242, 242, 258, 277, 283, 283, 284, 333, 348, 349, 419, 748, 748, 748, 750, 829, 839, 1103, 1104, 1446, 1446, 1451, 1553], "ζ = 1/4*": [41, 56, 82, 91, 92, 109, 113, 115, 118, 133, 138, 142, 176, 177, 187, 188, 204, 206, 209, 223, 238, 246, 263, 285, 290, 307, 339, 351, 359, 394, 743, 743, 745, 748, 829, 838, 1103, 1104, 1459, 1459, 1472, 1547], "ζ = 1/2": [62, 68, 82, 87, 89, 114, 121, 121, 122, 133, 139, 143, 176, 178, 185, 187, 205, 207, 222, 230, 231, 248, 270, 281, 296, 298, 353, 353, 360, 374, 739, 739, 743, 744, 830, 838, 1104, 1105, 1467, 1472, 1489, 1541]}, "(ζ, ζ, 0)": {"ζ = 0": [0, 0, 0, 91, 91, 99, 99, 111, 111, 137, 143, 149, 164, 173, 182, 189, 192, 213, 213, 242, 242, 258, 277, 283, 283, 284, 333, 348, 349, 419, 748, 748, 748, 750, 829, 839, 1103, 1104, 1446, 1446, 1451, 1553], "ζ = 1/3*": [62, 65, 69, 79, 95, 103, 131, 133, 138, 140, 143, 145, 174, 179, 184, 185, 195, 200, 217, 224, 224, 256, 264, 267, 313, 313, 353, 357, 362, 365, 738, 739, 740, 741, 830, 838, 1104, 1107, 1481, 1483, 1505, 1508], "ζ = 1/2": [62, 68, 82, 87, 89, 114, 121, 121, 122, 133, 139, 143, 176, 178, 185, 187, 205, 207, 222, 230, 231, 248, 270, 281, 296, 298, 353, 353, 360, 374, 739, 739, 743, 744, 830, 838, 1104, 1105, 1467, 1472, 1489, 1541]}, "(0, 0, ζ)": {"ζ = 0": [0, 0, 0, 91, 91, 99, 99, 111, 111, 137, 137, 150, 164, 173, 173, 182, 213, 213, 242, 242, 258, 270, 277, 283, 283, 284, 284, 333, 408, 419, 748, 748, 748, 748, 836, 839, 1103, 1104, 1446, 1446, 1451, 1451], "ζ = 1/4*": [22, 22, 53, 71, 71, 114, 114, 116, 116, 136, 136, 141, 158, 163, 163, 187, 220, 220, 239, 239, 256, 267, 284, 284, 284, 284, 286, 324, 411, 418, 748, 748, 748, 748, 836, 839, 1104, 1104, 1447, 1447, 1451, 1451], "ζ = 1/2": [46, 46, 46, 46, 101, 101, 121, 121, 121, 121, 146, 146, 146, 146, 176, 176, 231, 231, 231, 231, 261, 261, 284, 284, 284, 284, 305, 305, 416, 416, 748, 748, 748, 748, 838, 838, 1104, 1104, 1449, 1449, 1449, 1449]}}, "density_of_states": {"bin_width_cm-1": 100, "percent_of_modes": [12, 27, 21, 11, 0, 0, 0, 10, 5, 0, 0, 5, 0, 0, 7, 3]}, "mean_frequency_cm-1": 445, "mean_frequency_by_element_cm-1": {"K": 138, "Zn": 181, "C": 1016, "O": 523, "F": 214}, "debye_temperature_of_the_mean_frequency_K": 854, "widest_gap_cm-1": 339, "branch_groups": [{"branches": 30, "range_cm-1": [0, 419], "kinetic_energy_percent": {"O": 36, "F": 20, "K": 20, "Zn": 20}}, {"branches": 4, "range_cm-1": [738, 750], "kinetic_energy_percent": {"O": 93}}, {"branches": 2, "range_cm-1": [829, 839], "kinetic_energy_percent": {"C": 79, "O": 21}}, {"branches": 2, "range_cm-1": [1103, 1107], "kinetic_energy_percent": {"O": 100}}, {"branches": 4, "range_cm-1": [1446, 1553], "kinetic_energy_percent": {"C": 72, "O": 27}}], "zero_point_energy_meV_per_atom": 82.8, "vibrational_free_energy_meV_per_atom": {"50 K": 83, "100 K": 80, "200 K": 69, "298 K": 49, "600 K": -44, "1000 K": -219}, "vibrational_entropy_J_per_K_mol_atoms": {"50 K": 1.9, "100 K": 6.7, "200 K": 15.6, "298 K": 22.2, "600 K": 36.1, "1000 K": 47.7}, "isochoric_heat_capacity_J_per_K_mol_atoms": {"50 K": 4.2, "100 K": 9.9, "200 K": 15.3, "298 K": 17.8, "600 K": 21.7, "1000 K": 23.5}, "isochoric_specific_heat_at_298_K_J_per_g_K": 0.68, "mean_on_site_force_constant_N_per_m": {"K": 49, "Zn": 168, "C": 909, "O": 411, "F": 65}, "rms_displacement_along_one_axis_at_298_K_Å": {"K": 0.122, "Zn": 0.095, "C": 0.09, "O": 0.113, "F": 0.149}, "rms_displacement_along_one_axis_at_0_K_Å": {"K": 0.06, "Zn": 0.044, "C": 0.052, "O": 0.063, "F": 0.075}, "rms_displacement_by_axis_at_298_K_Å": {"K": {"c": 0.108, "perpendicular to c": 0.129}, "Zn": {"c": 0.099, "perpendicular to c": 0.093}, "C": {"c": 0.1, "perpendicular to c": 0.084}, "O": {"c": 0.145, "perpendicular to c": 0.093}, "F": {"c": 0.099, "perpendicular to c": 0.168}}}, "ground_state": {"method": "r²SCAN", "program": "dft", "energy_above_hull_meV_per_atom": 0, "magnetic_order": "none"}, "notes_on_the_results": {"notes": ["The zone's boundary is listed only where a wave doubles the cell. The softest mode there has 34% of its kinetic energy on Zn, 27% on O, 20% on K and 13% on F, and moves the atoms mostly perpendicular to c."]}, "run_times": {"this_property": ["r²SCAN single point (14 atoms, 144 k-points): 16 s on 4 vCPUs (AMD EPYC).", "r²SCAN single point, 39 runs: from 8 s (14 atoms, 144 k-points) to 19 s (28 atoms, 72 k-points) on 16 vCPUs (AMD EPYC), summing to 9.1 min.", "r²SCAN DFPT permittivity and Born charges with their ground state (14 atoms, 75 k-points, further k-points of its own for the field's response): 10 s on 16 vCPUs (AMD EPYC).", "phonopy, phonon spectrum and thermal properties from given force constants (14 atoms): 4 s on 4 vCPUs (AMD EPYC).", "phonopy, phonon density of states from given force constants (14 atoms): 3 s on 4 vCPUs (AMD EPYC).", "phonopy, phonon dispersion from given force constants (14 atoms): 2 s on 4 vCPUs (AMD EPYC).", "Together these used 2.5 vCPU-hours."]}}